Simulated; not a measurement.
{"formula": "FeSi", "space_group": "P2_13", "property": "sound speeds, the Debye temperature, and rough estimates of the thermal conductivity", "method": {"name": "Christoffel's equation for sound, starting from the crystal as relaxed in vdW-DF-cx", "program": "VASP 6.6.1", "run_in": "vdW-DF-cx", "by_quantity": ["Debye temperature, longitudinal speed of sound, transverse speed of sound: vdW-DF-cx, from the elastic constants"], "in_general": "The elastic constants, from strained cells in the ground state's own method, give the speeds and the Debye temperature. Cahill's model gives the conductivity of a glass, and Slack's formula a rough one for the crystal, with no scattering calculated and the anharmonicity guessed from Poisson's ratio. In our test on 51 measured crystals, with r²SCAN's elastic constants, Slack's was typically off by a factor of 2.6, either way. The ground state's own program gives the stresses. Our own scripts fit the elastic constants to them, and apply the published formulas."}, "structure": {"cell": {"a": 4.418}, "sites": [["Fe", "4a", 0.1134, 0.1134, 0.1134], ["Si", "4a", 0.4092, 0.4092, 0.4092]], "relaxed_in": "vdW-DF-cx", "starting_structure": "a calculated one from the Materials Project"}, "values": {"longitudinal_sound_speed_of_a_polycrystal_in_km/s": 8.16, "shear_sound_speed_of_a_polycrystal_in_km/s": 4.81, "Debye_mean_of_the_sound_speeds_in_km/s": 5.33, "highest_sound_speed_in_any_direction_in_km/s": 8.32, "lowest_sound_speed_in_any_direction_in_km/s": 4.54, "acoustic_impedance_of_a_polycrystal_in_MRayl": 52.7, "Debye_temperature_from_the_elastic_constants_in_K": 718, "least_lattice_thermal_conductivity_at_300_K_by_Cahill's_model_in_W/(m_K)": 1.49, "lattice_thermal_conductivity_at_300_K_by_Slack's_formula_in_W/(m_K)": 45.8}, "notes_on_the_results": {"notes": ["Sound, from the elastic constants by VASP's vdW-DF-cx: in a polycrystal 8.16 km/s lengthwise and 4.81 in shear, from a bulk modulus of 231 GPa, a shear modulus of 150 GPa and a density of 6.46 g/cm³. Its acoustic impedance is 52.7 MRayl.", "The three waves' speeds in km/s are 7.95, 5.01 and 5.01 along a. Over all directions they range from 4.54 to 8.32.", "Debye temperature: 718 K, from a mean speed of 5.33 km/s, which is over the single crystal's directions and weights the slowest waves most.", "Cahill's model gives 1.49 W/(m K) at 300 K for the conductivity that its lattice would have as a glass, which is roughly the least that it could have.", "Slack's formula gives 46 W/(m K) at 300 K, for 8 atoms in the primitive cell and a Grüneisen parameter of 1.42, which is only guessed from Poisson's ratio, 0.23. No scattering of phonons was calculated."]}, "run_times": {"this_calculation": ["The learned potential PET-OMat, finite-difference Hessian to precondition DFT's relaxation, 2 runs (8 atoms): 10 to 11 s each on 4 vCPUs (Intel Xeon).", "VASP, vdW-DF-cx relaxation in a fixed cell for the elastic constants, 2 runs (8 atoms, 15×15×15 k-mesh, 3 steps): 27 to 28 min each on 16 vCPUs (Intel Xeon).", "Together these used 15 vCPU-hours."]}}